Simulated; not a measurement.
{"formula": "NiCo2FeSe6", "space_group": "R3", "property": "magnetic ordering temperature, exchange couplings and magnons", "method": {"name": "r²SCAN linear response, with a classical Monte Carlo", "program": "The DFT code and UppASD 6.0.2"}, "notes": ["These values belong to the calculated collinear order, which may well not be the real one, and another order would have others.", "The spins are turned slightly, with all the electrons free to relax, and the energy is mapped on E = −Σ J e·e over pairs of unit vectors, so a positive J favours parallel spins.", "The Curie–Weiss temperature is much rougher than an ordering temperature, and can have the wrong sign where couplings compete.", "A coupling's neighbours are the number of such pairs that an atom of its first site has, on average.", "An element's sites are numbered as they come in the structure.", "The remaining notes are on the crystal's structure and ground state.", "Without a U, r²SCAN can turn an insulating sulfide or selenide with moments into a metal, as r²SCAN did GaV₄S₈ in our tests, though most such metals had no gap in HSE06 either.", "r²SCAN can give a metal moments that are too large, or that the real one lacks, and can choose the wrong order."], "caution": "The crystal's structure or ground state is in some doubt; see the notes after the results.", "structure": {"cell": {"a": 6.148, "c": 15.624}, "sites": [["Ni", "3a", 0, 0, 0], ["Co", "3a", 0, 0, 0.1933], ["Co", "3a", 0, 0, 0.6917], ["Fe", "3a", 0, 0, 0.5025], ["Se", "9b", -0.0031, 0.3092, 0.0964], ["Se", "9b", 0.0224, 0.6703, 0.2628]], "relaxed_in": "r²SCAN", "starting_structure": "a calculated one from the Alexandria database"}, "values": {"curie_temperature_K": 71, "mean_field_temperature_K": 97, "curie_weiss_temperature_K": 49, "model_keeps_the_order": true, "magnon_bandwidth_meV": null, "mean_spins_with_what_they_induce_μB": {"Co1": 0.33, "Co2": 0.52, "Fe": 2.17}, "chief_couplings": [{"pair": "Co2–Fe", "distance_Å": 2.96, "neighbours": 1, "J_meV": -9.0}, {"pair": "Co2–Fe", "distance_Å": 6.82, "neighbours": 3, "J_meV": 3.2}, {"pair": "Co2–Fe", "distance_Å": 6.82, "neighbours": 3, "J_meV": 0.0}, {"pair": "Co1–Fe", "distance_Å": 3.57, "neighbours": 3, "J_meV": -0.7}, {"pair": "Co1–Co2", "distance_Å": 4.39, "neighbours": 3, "J_meV": 2.7}, {"pair": "Co1–Co2", "distance_Å": 4.42, "neighbours": 3, "J_meV": 2.9}, {"pair": "Fe–Fe", "distance_Å": 6.15, "neighbours": 6, "J_meV": -1.1}, {"pair": "Fe–Fe", "distance_Å": 6.3, "neighbours": 6, "J_meV": 2.7}]}, "ground_state": {"method": "r²SCAN", "program": "dft", "energy_above_hull_meV_per_atom": 107, "magnetic_order": "ferromagnetic", "kind_of_order_is_decided_in_this_method": false}, "notes_on_the_results": {"notes": ["In this calculation it is a metal. The moment on Ni (0.51 μB) counts as induced, and not as a spin. Induced moments are by Hirshfeld's partitioning.", "All of one atom's couplings add up to: Co1 +27.0, Co2 +26.4, Fe +14.9 meV. The model fades them out between 12 and 24 Å, and each sum is of the faded ones, though the chief couplings are given whole. Couplings that aren't listed change these sums markedly.", "This order isn't quite stable in the model, but cooling it in UppASD finds nothing that is lower by a thousandth of its energy. But the DFT code, with all the couplings that its k-mesh gives and none faded out, warned that the order is unstable. So it is doubtful that the order holds, though the model keeps it.", "Near its ordering temperature its more weakly coupled spins have lost most of their order, which loosens the ties among the rest. So that temperature is from a second Monte Carlo, on a larger sample that is shaped for the stiffness left there. It is only an estimate, and may be the temperature at which the order spreads across one of that sample's layers. In one direction its order has next to no stiffness, since its layers or chains are hardly coupled or since couplings cancel, and a lone layer or chain of such spins never quite orders. So the Monte Carlo's figure is only an estimate: the temperature at which the order spreads across the finite sample that was simulated, or across one of its layers. Whether and where the real crystal orders would depend on its anisotropy and on quantum fluctuations, which are left out. Couplings that oppose this order cancel 43% of those that favour it. The Monte Carlo's figure is sensitive to errors in that share.", "Since this order isn't stable in the model, it has no magnons.", "The response is on a k-mesh of 512 points, with a smearing of 0.1 eV.", "A metal's distant couplings converge slowly. In our test on 142 metals of up to 16 atoms, by the force theorem, a k-mesh 1.5 times as fine, with the couplings faded out by 36 Å, changed the mean-field temperature by a median 1%. It changed those stiffnesses and magnon speeds that we would give as values by a median 3%, and one in ten by over 14%, and it reversed the order's stability against small turns in 9 of the metals.", "The remaining notes are on the crystal's structure and ground state.", "The search of magnetic orders also led to another form, with space group P1 and 17.40 Å³ per atom, which is 4 meV per atom lower.", "The magnetic order is undecided, since the lowest states are too close to rank with confidence.", "The Ni, Co and Fe ions lie on a symmetry axis and, by a rough count from the net moment, may have their d level partly filled. Uniform strains that split it led to no clearly lower state, but no run started from a Jahn–Teller distortion that alternates from ion to ion. So r²SCAN could have missed a gap that needs such a distortion, or an order of the orbitals or charges."]}, "run_times": {"this_property": ["r²SCAN single point (10 atoms, 98 k-points, spin-polarised, light settings): 25 s on 4 vCPUs (Intel Xeon).", "r²SCAN single point with exchange couplings (10 atoms, 8×8×8 k-mesh, spin-polarised): 12 min on 16 vCPUs (Intel Xeon).", "UppASD, classical Heisenberg Monte Carlo temperature scan with the model's ground state (3 spins and 1,552 couplings per cell, supercells of some thousands of spins): 12 min on 2 vCPUs (AMD EPYC).", "UppASD, classical Heisenberg Monte Carlo temperature scan on a larger sample (a supercell of some tens of thousands of spins): 28 min on 4 vCPUs (AMD EPYC).", "Together these used 5.4 vCPU-hours."]}}